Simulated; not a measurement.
{"formula": "Hf2Fe5GeB2", "space_group": "P4/mbm", "property": "Bader charges", "method": {"name": "r²SCAN, with Bader's analysis of the density", "program": "our DFT code", "known_error": "In our tests on over 100 crystals, our DFT code's and VASP's mean charges of an element differed by 0.01 e in the median, and by about 0.3 e at most, in perchlorates, where our DFT code's match a calculation with all the electrons."}, "notes": ["Sites are numbered by element in the order of the structure's list, and are given only where an element's atoms differ by 0.05 e or more.", "A range is over the atoms of one site, which the magnetic order or its distortion makes unlike.", "A Bader charge is not an oxidation state: in a salt it's usually smaller, and in an alloy it also counts how the atoms share the space.", "Our own script averages the atoms' charges, and gives any maximum of the density on a bond between two like atoms of a non-metal or metalloid to those atoms.", "Electrons between the atoms, as in an electride, count as an atom's unless the density has a maximum there.", "The values leave out spin–orbit coupling.", "The remaining notes are on the crystal's structure and ground state.", "r²SCAN puts the magnetic metals Cr, Fe and Co too low in energy beside many of their compounds, so one that has been made can seem unstable, most of all where that element is among its competing phases.", "r²SCAN can give a metal moments that are too large, or that the real one lacks, and can choose the wrong order."], "caution": "The crystal's structure or ground state is in some doubt; see the notes after the results.", "values": {"mean_charges_e": {"Hf": 1.59, "Fe": -0.19, "Ge": -0.45, "B": -0.89}, "charges_of_unlike_sites_e": {"Fe1": -0.12, "Fe2": {"from": -0.24, "to": -0.18}}, "mean_basin_volumes_Å3": {"Hf": 12.2, "Fe": 11.7, "Ge": 15.6, "B": 9.1}}, "structure": {"cell": {"a": 8.689, "c": 3.084}, "sites": [["Hf", "4g", 0.1789, 0.6789, 0], ["Fe", "2c", 0, 0.5, 0.5], ["Fe", "8j", 0.0634, 0.2221, 0.5], ["Ge", "2a", 0, 0, 0], ["B", "4g", 0.381, 0.881, 0]], "relaxed_in": "r²SCAN", "starting_structure": "a calculated one from the Alexandria database"}, "ground_state": {"method": "r²SCAN", "program": "our DFT code", "energy_above_hull_meV_per_atom": 196, "magnetic_order": "ferrimagnetic", "kind_of_order_is_decided_in_this_method": false}, "notes_on_the_results": {"notes": ["The remaining notes are on the crystal's structure and ground state.", "The magnetic order is undecided, since the lowest states are too close to rank with confidence.", "In its magnetic order, a distortion strains the crystal by up to 1.2% and shifts atoms by up to 0.09 Å, which is averaged out in the structure that is given."]}, "run_times": {"this_property": ["Our DFT code, r²SCAN single point with Bader charges (20 atoms, 352 k-points, spin-polarised): 2.5 min on 16 vCPUs (Intel Xeon)."]}}